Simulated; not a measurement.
{"formula": "RbAuSe2", "space_group": "P4/mbm", "property": "Bader charges", "method": {"name": "r²SCAN+rVV10, with Bader's analysis of the density", "program": "our DFT code", "known_error": "In our tests on over 100 crystals, our DFT code's and VASP's mean charges of an element differed by 0.01 e in the median, and by about 0.3 e at most, in perchlorates, where our DFT code's match a calculation with all the electrons."}, "notes": ["A Bader charge is not an oxidation state: in a salt it's usually smaller, and in an alloy it also counts how the atoms share the space.", "Our own script averages the atoms' charges, and gives any maximum of the density on a bond between two like atoms of a non-metal or metalloid to those atoms.", "The values leave out spin–orbit coupling.", "The remaining notes are on the crystal's structure and ground state.", "The gap in r²SCAN+rVV10 is typically 20 to 30% too narrow, by our tests."], "caution": "The crystal's structure or ground state is in some doubt; see the notes after the results.", "values": {"mean_charges_e": {"Rb": 0.8, "Au": 0.11, "Se": -0.45}, "mean_basin_volumes_Å3": {"Rb": 26.3, "Au": 25.3, "Se": 31.9}}, "structure": {"cell": {"a": 7.891, "c": 3.706}, "sites": [["Rb", "2a", 0, 0, 0], ["Au", "2d", 0, 0.5, 0], ["Se", "4h", 0.1488, 0.6488, 0.5]], "relaxed_in": "r²SCAN+rVV10", "starting_structure": "a calculated one, made by putting other elements into a structure from the Materials Project or the Crystallography Open Database and relaxing it with the learned potential PET-OMat"}, "ground_state": {"method": "r²SCAN+rVV10", "program": "our DFT code", "energy_above_hull_meV_per_atom": 0, "magnetic_order": "none"}, "notes_on_the_results": {"notes": ["The remaining notes are on the crystal's structure and ground state.", "Learned potentials relaxed some other structures of this formula and put them higher, and DFT didn't calculate them, so one may still be lower."]}, "run_times": {"this_property": ["Our DFT code, r²SCAN+rVV10 single point with Bader charges (8 atoms, 160 k-points): 20 s on 4 vCPUs (Intel Xeon)."]}}